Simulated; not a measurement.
{"material": "amorphous AlN", "defect": "Ta in place of Al", "method": "These results are calculated by density functional theory, in the hybrid HSE06 unless a key names another functional. The film is modelled by 6 periodic cells, with no surface, which were chosen from 12 for a low energy and a wide gap. First the learned potential PET-MAD-S 1.6 quenched them from the melt at about 100 K/ps, with springs to keep hot anions from pairing. r²SCAN then aged each by keeping whichever of over 100 local disturbances lowered it, and r²SCAN+rVV10 relaxed it to zero stress. Plain r²SCAN then relaxed its atoms once more. Each site is a random Al atom of a cell. The film only relaxes about the defect, and isn't melted or annealed with it, so an impurity that was there during growth may be bonded otherwise. Our plane-wave PAW DFT code relaxed each charge at fixed volume and spin, first in r²SCAN (500 eV) from distorted starts and from the neighbouring charges' structures, and then in HSE06 (450 eV) from the best of those, at the k-point (¼, ¼, ¼), with Γ too for the band edges. Spin–orbit coupling and zero-point motion are left out. Charged cells have Kumagai and Oba's correction, and vertical levels that of Gake et al., both in our own code, with the film's dielectric constants from perturbation theory in r²SCAN, at Γ in one to three of its cells.", "known_error": "In our tests, mostly on vacancies, H and main-group guests in oxides and nitrides, a site's thermodynamic level in HSE06 moved by 0.05 eV in VASP at the same structures (root mean square), by 0.2 in a cell four times as large, and by 0.2 with 60% more starts, which moved a mean of six sites by 0.1. Most hardly moved, and a few by 1 eV or more. Those starts moved HSE06's vertical levels by 0.4 eV, and formation energies in both HSE06 and r²SCAN by 0.2, apart from two sites in Si₃N₄. Where we compared them, HSE06's gaps of such cells lay from about 1.5 eV under measured ones (SiO₂ and AlN) to about 1 over (Nb₂O₅), so whether a level near an edge is in a real film's gap isn't settled.", "check_against_measurements": "We found no measured level of an identified defect in an amorphous nitride. In HSE06, eleven vertical levels in amorphous oxides were 0.9 eV from measured absorption, photoemission and detrapping energies (root mean square), which misses our bar of 0.6, though an absorption also has the attraction that these leave out. The error in a change was 1.2 eV, against 2.1 for predicting none. HSE06's thermodynamic levels in two silicate glasses failed against redox potentials in melts: under 80% of pairs were in order, and changes were worse than predicting none. A melt compensates each charge and these cells don't, and the errors follow the defect's charge, by about 1 eV for each unit.", "definitions": "A level is the Fermi level at which two relaxed charges are equal in energy, whatever barrier lies between them. A vertical level keeps the atoms of its first charge, and has no attraction between electron and hole. Each method's edges are its own highest filled and lowest empty levels of the same cell with nothing added. They can be tail states, and they and the film's own traps can lie on the miscoordinated atoms that a fast quench leaves. U is the level at which a charge gains an electron less that at which it loses one. It is given only at sites where every carrier is on or beside the defect, and the spin on the Ta changes in both steps with no bond between anions made or broken, so its mean needn't be the difference of the mean levels. A carrier counts as spread if under about half of it lies in a sphere of 15 atoms' volume. So small a cell can't hold a shallow, hydrogen-like state. A state with no unpaired electron is spin-restricted. Each method has its own state of each charge, which is the lowest that it found, except that one with a spread carrier has to be 0.7 eV lower to count, and one with a carrier trapped elsewhere 0.5 eV. Charges that weren't tried can be lower, as the film itself can trap further carriers. A bond is any contact within 0.45 Å of the covalent radii's sum that no third atom bridges at over 80°. Formation energies have the Fermi level at the method's own valence edge, and exchange atoms with bcc Ta and fcc Al. They leave out what the glass itself gained, where undoing the defect shows a gain. If the Ta held all the change, its formal valence would be the charge plus 3. An atom's spin or share is that in its Voronoi cell.", "charges_tried": ["+2", "+1", "0", "−1"], "site": "6 of 6", "place_angstrom": [5.56, 6.44, 7.21], "bonds_of_the_Al_that_was_there_in_r2scan": "N at 1.80, N at 1.88, N at 1.93, N at 1.98 Å", "the_host_cells_atoms_by_number_of_bonds_in_r2scan": {"Al": {"4": 51, "5": 3}, "N": {"3": 1, "4": 49, "5": 4}}, "structure_before_relaxing_made_from_the_r2scan_host": {"lattice_angstrom": [[10.345, -0.01, -0.03], [-0.01, 10.449, 0.136], [-0.03, 0.136, 10.866]], "positions_angstrom": {"Al1": [2.64, 5.75, 8.43], "Al2": [3.62, 6.28, 2.15], "Al3": [2.04, 7.48, 6.22], "Al4": [5.3, 8.12, 1.53], "Al5": [7.94, 7.96, 10.66], "Al6": [5.84, 3.14, 5.08], "Al7": [6.92, 2.48, 2.46], "Al8": [7.65, 4.36, 9.12], "Al9": [6.53, 1.86, 7.75], "Al10": [9.34, 6.82, 5.36], "Al11": [10.36, 9.59, 3.05], "Al12": [4.44, 0.67, 1.73], "Al13": [5.62, 0.11, 3.79], "Al14": [2.45, 4.37, 10.92], "Al15": [2.85, 9.92, 7.93], "Al16": [1.67, 7.42, 3.79], "Al17": [7.8, 7.5, 7.73], "Al18": [8.33, 1.03, 4.96], "Al19": [0.64, 2.03, 5.98], "Al20": [1.8, 2.66, 8.92], "Al21": [5.23, 5.73, 10.55], "Al22": [6.14, 2.59, 10.86], "Al23": [9.36, 6.73, 2.47], "Al24": [0.4, 8.05, 8.86], "Al25": [0.54, 1.56, 3.34], "Al26": [3.15, 2.39, 3.88], "Al27": [5.68, 9.65, 6.61], "Al28": [4.69, 4.04, 8.49], "Al29": [10.06, 10.11, 10.99], "Al30": [8.53, 9.84, 7.49], "Al31": [0.27, 9.4, 5.95], "Al32": [2.78, 9.32, 10.89], "Al33": [9.11, 4.09, 4.35], "Al34": [3.48, 5.15, 5.01], "Al35": [10.17, 5.59, 10.41], "Al36": [7.68, 0.61, 10.3], "Al37": [9.65, 2.34, 0.02], "Al38": [3.6, 1.76, 6.74], "Al39": [4.8, 7.65, 4.52], "Al40": [7.97, 4.5, 6.61], "Al41": [4.19, 0.7, 9.64], "Al42": [6.62, 5.7, 3.8], "Al43": [1.18, 4.6, 2.5], "Al44": [5.08, 8.02, 9.23], "Al45": [2.92, 10.09, 4.82], "Al46": [0.63, 4.9, 7.14], "Al47": [1.4, 7.38, 0.96], "Al48": [4.95, 3.97, 2.18], "Al49": [7.71, 8.61, 4.57], "Al50": [1.81, 1.55, 1.06], "Al51": [8.36, 4.76, 1.29], "Al52": [7.67, 10.29, 2.05], "Al53": [9.46, 1.95, 8.0], "N54": [5.98, 4.13, 9.87], "N55": [0.46, 7.91, 2.46], "N56": [3.27, 7.87, 1.24], "N57": [9.7, 2.33, 4.52], "N58": [6.03, 7.5, 10.78], "N59": [3.22, 0.49, 0.4], "N60": [3.07, 8.22, 4.76], "N61": [5.84, 9.87, 2.08], "N62": [0.7, 6.13, 8.79], "N63": [7.28, 4.28, 4.94], "N64": [0.55, 7.65, 5.19], "N65": [1.05, 10.38, 4.45], "N66": [7.84, 1.72, 0.98], "N67": [8.13, 6.94, 3.87], "N68": [2.37, 2.3, 5.52], "N69": [3.87, 0.68, 3.49], "N70": [0.99, 8.83, 10.5], "N71": [4.44, 6.21, 8.76], "N72": [2.98, 4.07, 9.14], "N73": [9.6, 5.1, 5.93], "N74": [1.31, 5.5, 0.75], "N75": [8.6, 8.37, 6.25], "N76": [0.31, 0.53, 1.61], "N77": [4.03, 4.94, 0.94], "N78": [1.45, 8.81, 7.45], "N79": [6.04, 1.22, 9.56], "N80": [8.82, 8.44, 8.93], "N81": [5.07, 6.1, 5.5], "N82": [7.96, 3.04, 7.82], "N83": [8.89, 6.48, 0.65], "N84": [5.23, 2.29, 1.53], "N85": [1.81, 2.74, 2.59], "N86": [3.94, 10.38, 6.47], "N87": [1.17, 2.86, 10.68], "N88": [6.04, 8.19, 7.69], "N89": [8.58, 10.01, 3.69], "N90": [6.69, 1.64, 4.13], "N91": [2.9, 1.29, 8.42], "N92": [3.86, 9.33, 9.39], "N93": [2.34, 5.64, 6.58], "N94": [5.27, 6.83, 2.89], "N95": [7.3, 5.74, 7.82], "N96": [5.13, 2.9, 6.97], "N97": [8.31, 9.46, 0.56], "N98": [9.69, 4.82, 2.73], "N99": [4.41, 3.75, 4.01], "N100": [9.81, 0.56, 6.61], "N101": [7.1, 0.41, 6.77], "N102": [9.38, 1.06, 9.64], "N103": [6.82, 4.38, 2.23], "N104": [5.96, 9.05, 4.88], "N105": [8.92, 4.17, 10.49], "N106": [0.53, 3.06, 7.61], "N107": [2.39, 5.72, 3.46], "Ta108": [5.56, 6.44, 7.21]}}, "gap_in_hse06_ev": 3.47, "gap_in_r2scan_ev": 2.75, "levels": [{"charges": "+2/+1", "above_valence_edge_in_hse06_ev": 1.59, "below_conduction_edge_in_hse06_ev": 1.88, "above_valence_edge_in_r2scan_ev": 1.0}, {"charges": "+1/0", "above_valence_edge_in_hse06_ev": 2.27, "below_conduction_edge_in_hse06_ev": 1.2, "above_valence_edge_in_r2scan_ev": 1.81}, {"charges": "0/−1", "above_valence_edge_in_hse06_ev": 3.15, "below_conduction_edge_in_hse06_ev": 0.32, "above_valence_edge_in_r2scan_ev": 2.61}], "vertical_levels": [{"from_charge": "+2", "to_charge": "+1", "above_valence_edge_in_hse06_ev": 2.92, "below_conduction_edge_in_hse06_ev": 0.55}, {"from_charge": "+1", "to_charge": "+2", "above_valence_edge_in_hse06_ev": 0.43, "below_conduction_edge_in_hse06_ev": 3.04}, {"from_charge": "+1", "to_charge": "0", "above_valence_edge_in_hse06_ev": 3.15, "below_conduction_edge_in_hse06_ev": 0.32}, {"from_charge": "0", "to_charge": "+1", "above_valence_edge_in_hse06_ev": 1.39, "below_conduction_edge_in_hse06_ev": 2.08}, {"from_charge": "0", "to_charge": "−1", "above_valence_edge_in_hse06_ev": 3.89, "below_conduction_edge_in_hse06_ev": -0.42, "notes_on_hse06": ["Here it lies within the conduction band."]}, {"from_charge": "−1", "to_charge": "0", "above_valence_edge_in_hse06_ev": 2.4, "below_conduction_edge_in_hse06_ev": 1.07}], "u_by_charge_in_hse06_ev": {"+1": 0.68, "0": 0.88}, "states_in_hse06": [{"charge": "+2", "unpaired_electrons": 0, "lowest_of_the_charges_tried_at_fermi_levels": "below 1.59 eV", "formation_energy_in_r2scan_ev": -0.65, "correction_included_in_hse06_ev": 1.1, "bonds_of_the_added_Ta": "N at 1.85, N at 1.92, N at 1.98, N at 2.03, Al at 3.20 Å", "unpaired_electrons_tried_in_either_method": [0], "starts": {"HSE06": 1, "r²SCAN": 7}, "largest_force_ev_per_angstrom": 0.009, "relaxed_positions_of_atoms_that_moved_over_0.15_angstrom": {"Al28": [4.57, 3.48, 8.63], "Al34": [3.34, 5.07, 5.03], "Al42": [6.75, 5.69, 3.6], "Al44": [5.04, 8.1, 9.38], "N71": [4.23, 6.42, 8.95], "N81": [4.87, 6.13, 5.64], "N91": [3.03, 1.42, 8.43], "N101": [7.05, 0.31, 6.89], "Ta108": [5.45, 6.29, 7.39]}}, {"charge": "+1", "unpaired_electrons": 1, "carriers": "on or beside the defect", "lowest_of_the_charges_tried_at_fermi_levels": "above 1.59 eV and below 2.27 eV", "formation_energy_in_r2scan_ev": 0.35, "correction_included_in_hse06_ev": 0.38, "bonds_of_the_added_Ta": "N at 1.85, N at 2.00, N at 2.05, N at 2.05, Al at 2.77 Å", "atoms_with_most_spin": [{"atom": "Ta108", "spin": 0.35}, {"atom": "Al28", "spin": 0.28, "from_the_added_atom_angstrom": 2.8, "bonds": "N at 1.85, N at 1.92, N at 1.93, Ta at 2.77 Å"}], "unpaired_electrons_tried_in_either_method": [1], "starts": {"HSE06": 1, "r²SCAN": 8}, "largest_force_ev_per_angstrom": 0.035, "relaxed_positions_of_atoms_that_moved_over_0.15_angstrom": {"Al28": [4.69, 3.84, 8.43], "Al42": [6.73, 5.68, 3.63], "Al44": [5.05, 8.13, 9.37], "N71": [4.2, 6.5, 8.98], "N81": [4.88, 6.13, 5.58], "N96": [5.16, 2.76, 6.91], "Ta108": [5.42, 6.28, 7.35]}}, {"charge": "0", "unpaired_electrons": 0, "carriers": "on or beside the defect", "lowest_of_the_charges_tried_at_fermi_levels": "above 2.27 eV and below 3.15 eV", "formation_energy_in_r2scan_ev": 2.16, "bonds_of_the_added_Ta": "N at 1.86, N at 2.06, N at 2.11, N at 2.13, Al at 2.61 Å", "other_minima": [{"uncorrected_energy_over_this_in_hse06_ev": 0.17, "unpaired_electrons": 0}, {"uncorrected_energy_over_this_in_hse06_ev": 0.27, "unpaired_electrons": 2}], "unpaired_electrons_tried_in_either_method": [0, 2], "starts": {"HSE06": 3, "r²SCAN": 13}, "largest_force_ev_per_angstrom": 0.048, "relaxed_positions_of_atoms_that_moved_over_0.15_angstrom": {"Al28": [4.73, 3.96, 8.29], "Al42": [6.7, 5.68, 3.67], "Al44": [5.06, 8.15, 9.36], "N71": [4.19, 6.57, 8.98], "N96": [5.16, 2.67, 6.88], "Ta108": [5.44, 6.27, 7.29]}}, {"charge": "−1", "unpaired_electrons": 1, "carriers": "on or beside the defect", "lowest_of_the_charges_tried_at_fermi_levels": "above 3.15 eV", "formation_energy_in_r2scan_ev": 4.76, "correction_included_in_hse06_ev": -0.01, "bonds_of_the_added_Ta": "N at 1.90, N at 2.17, N at 2.18, N at 2.23, Al at 2.58 Å", "atoms_with_most_spin": [{"atom": "Ta108", "spin": 0.67}], "other_minima": [{"uncorrected_energy_over_this_in_hse06_ev": 0.66, "unpaired_electrons": 3, "carriers": "some trapped elsewhere in the film"}], "unpaired_electrons_tried_in_either_method": [1, 3], "starts": {"HSE06": 3, "r²SCAN": 12}, "largest_force_ev_per_angstrom": 0.02, "relaxed_positions_of_atoms_that_moved_over_0.15_angstrom": {"Al28": [4.75, 3.98, 8.24], "Al44": [5.08, 8.15, 9.33], "N71": [4.21, 6.58, 9.0], "N88": [6.11, 8.27, 7.84], "N95": [7.44, 5.78, 7.86], "N96": [5.16, 2.64, 6.87], "Ta108": [5.42, 6.25, 7.22]}}]}